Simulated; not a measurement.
{"formula": "Rb3MnCl5", "space_group": "I4/mcm", "property": "magnetic ground state among collinear orders", "method": {"name": "r²SCAN+U+rVV10 (U = 1.7 eV on Mn)", "program": "dft", "known_error": "On oxides and halides with a U in our tests, it told rightly whether a magnet has a net moment or is an antiferromagnet in 158 of 184, missed measured ordered moments by 0.3 μB on average, and gave an order to 10 of 11 that really have none. Its competing phases and elements may have used any of our builds. Put on one zero, their energies agreed within 0.13 meV per atom in nine of ten, but about one magnetic run in fifty ended in another state."}, "notes": ["The moments are spins alone, and a site's is that within a sphere whose radius is about 0.4 of its atom's shortest bond.", "A label such as Cl2 counts that element's sites, in the structure's order.", "In our tests on five chlorides and bromides, the gap in r²SCAN with a U was up to 1.5 eV too narrow."], "caution": "Some of these results are doubtful; see the notes after them.", "values": {"magnetic_order": "antiferromagnetic", "kind_of_order_is_decided_in_this_method": true, "net_moment_μB_per_formula_unit": 0.0, "site_moments_μB": {"Mn": [4.3, -4.3], "Cl2": [0.04, -0.04]}, "list_of_orders": [{"order": "the ground state's order (spins opposed in all of the Mn–Mn pairs at 6.09 Å and all at 7.26 Å)", "energy_meV_per_magnetic_atom": -0.6}, {"order": "spins opposed in all of the Mn–Mn pairs at 6.09 Å and none at 7.26 Å", "energy_meV_per_magnetic_atom": -0.4}, {"order": "spins opposed in half of the Mn–Mn pairs at 6.09 Å and all at 7.26 Å", "energy_meV_per_magnetic_atom": -0.4}, {"order": "spins opposed in half of the Mn–Mn pairs at 6.09 Å and half at 7.26 Å", "energy_meV_per_magnetic_atom": -0.3}, {"order": "parallel spins", "energy_meV_per_magnetic_atom": 0}]}, "structure": {"cell": {"a": 8.614, "c": 14.517}, "sites": [["Rb", "4a", 0, 0, 0.25], ["Rb", "8h", 0.1569, 0.6569, 0], ["Mn", "4b", 0, 0.5, 0.25], ["Cl", "4c", 0, 0, 0], ["Cl", "16l", 0.1521, 0.6521, 0.3493]], "relaxed_in": "r²SCAN+U+rVV10 (U = 1.7 eV on Mn)", "starting_structure": "a calculated one from the Alexandria database"}, "ground_state": {"method": "r²SCAN+U+rVV10", "program": "dft", "energy_above_hull_meV_per_atom": 19}, "notes_on_the_results": {"notes": ["By their coarse meshes of k-points, the list's energies can be several meV off.", "The lowest orders that were compared lie within 1 meV per magnetic atom of each other, so in this method the crystal would order only below about 10 K, if at all, unless other pairs of spins couple more strongly.", "Spins are opposed in all of the Mn–Mn pairs at 6.09 Å and in all at 7.26 Å. The spins form alternating (101) layers, 3.7 Å apart. With its spins parallel, the net moment is 5.00 μB per formula unit, which counts the spin outside the spheres too.", "This is the lowest state found from seven collinear starts. The list's distances and energies, per Mn, are from rougher runs with fewer k-points, on the structure relaxed from parallel spins. With the full k-points, and relaxed only where that promised a gain, this state lies 0.6 meV per Mn below parallel spins. Relaxing this order promised next to no gain, so its structure is the one to which the parallel start relaxed. The list leaves out further states, from −0.2 up."]}}